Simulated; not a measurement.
{"formula": "WRh4Ir2Pt2", "space_group": "C2/m", "property": "relaxed structure and formation energy", "method": {"name": "r²SCAN", "program": "dft", "known_error": "On alloys and other crystals with few anions or none in our tests, it missed measured formation enthalpies by 0.05 eV per atom and volumes by 1.5% on average. Its competing phases and elements may have used any of our builds. Put on one zero, their energies agreed within 0.13 meV per atom in nine of ten, but about one magnetic run in fifty ended in another state."}, "notes": ["A learned potential took the relaxation's first steps, and DFT finished it. No distortion of lower symmetry was looked for, except any that an order of spins or orbitals brings, so the crystal may be unstable against one.", "The values with spin–orbit coupling rest on a further run, with no atom moved. All the others leave it out.", "The hull is built from a list of measured and predicted phases of these elements, in the same method. Most of those were relaxed by a learned potential and then loosely by DFT, which in a few left the potential's cell as it was.", "In our tests the cohesive energies of 22 transition metals missed by 0.4 eV per atom on average, and a compound carries its elements' errors in proportion.", "The states at the Fermi level are averaged over about 0.1 eV.", "A label such as Rh1 counts that element's sites, in the structure's order.", "The formation energy is relative to bcc W, fcc Rh, fcc Ir and fcc Pt.", "Our list of phases has no other structure of this formula, so none was compared."], "structure": {"cell": {"a": 11.591, "b": 3.846, "c": 6.127, "beta": 108.63}, "sites": [["W", "2a", 0, 0, 0], ["Rh", "4i", 0.2207, 0, 0.3236], ["Rh", "4i", 0.445, 0, 0.6745], ["Ir", "4i", 0.3405, 0, 0.999], ["Pt", "4i", 0.1137, 0, 0.6753]], "relaxed_in": "r²SCAN", "before_relaxation": {"source": "a calculated one from the Alexandria database", "space_group": "C2/m", "cell": {"a": 11.693, "b": 3.88, "c": 6.179, "beta": 108.58}, "sites": [["W", "2a", 0, 0, 0], ["Rh", "4i", 0.2208, 0, 0.3233], ["Rh", "4i", 0.4449, 0, 0.6742], ["Ir", "4i", 0.3402, 0, 0.9991], ["Pt", "4i", 0.1137, 0, 0.6755]]}}, "values": {"formation_energy_eV_per_atom": -0.181, "energy_above_hull_meV_per_atom": 15, "cohesive_energy_eV_per_atom": 6.33, "band_gap_eV": 0.0, "states_at_fermi_level_per_eV_per_atom": 0.86, "unenhanced_sommerfeld_coefficient_mJ_per_K2_per_mol_of_atoms": 2.02, "density_g_per_cm3": 17.58, "volume_Å3_per_atom": 14.38, "magnetic_order": "none", "formation_energy_with_spin_orbit_eV_per_atom": -0.178, "band_gap_with_spin_orbit_eV": 0.0, "states_at_fermi_level_with_spin_orbit_per_eV_per_atom": 0.84, "dimensions_of_bonding": 3, "is_polar": false, "nearest_neighbours_Å": {"Rh–Ir": 2.64, "W–Ir": 2.67, "Ir–Pt": 2.7}, "neighbours": {"W": "4 Ir at 2.67 Å, 6 Rh (2 at 2.69 and 4 at 2.70 Å) and 2 Pt at 2.71 Å [cuboctahedron]", "Rh1": "3 Ir (2 at 2.69 and 1 at 2.76 Å), 1 W at 2.69 Å, 3 Pt (2 at 2.72 and 1 at 2.81 Å) and 5 Rh (2 at 2.72, 1 at 2.79 and 2 at 2.81 Å) [cuboctahedron]", "Rh2": "2 Ir at 2.64 and 2.65 Å, 2 W at 2.70 Å, 4 Rh (2 at 2.72, 1 at 2.79 and 1 at 2.82 Å) and 4 Pt (2 at 2.74 and 2 at 2.80 Å) [cuboctahedron]", "Ir": "5 Rh at 2.64 to 2.76 Å, 2 W at 2.67 Å, 3 Pt (2 at 2.70 and 1 at 2.74 Å) and 2 Ir at 2.85 Å [cuboctahedron]", "Pt": "3 Ir (2 at 2.70 and 1 at 2.74 Å), 1 W at 2.71 Å, 7 Rh at 2.72 to 2.81 Å and 1 Pt at 2.82 Å [cuboctahedron]"}, "shortest_distances_of_other_pairs_Å": {"W–W": 3.85}, "lowest_mixture_of_other_formulas": [{"formula": "WRh5Pt2", "space_group": "I4/mmm", "share_of_atoms": 0.452, "formation_energy_eV_per_atom": -0.213, "structure_is_by_analogy": true}, {"formula": "Rh2IrPt", "space_group": "P4/mmm", "share_of_atoms": 0.301, "formation_energy_eV_per_atom": -0.05, "structure_is_from": "our own calculations"}, {"formula": "WIr3", "space_group": "P6_3/mmc", "share_of_atoms": 0.196, "formation_energy_eV_per_atom": -0.367, "structure_is_from": "the Materials Project"}, {"formula": "WRh2Pt6", "space_group": "P4_2/mnm", "share_of_atoms": 0.051, "formation_energy_eV_per_atom": -0.237, "structure_is_by_analogy": true}], "energy_above_that_mixture_meV_per_atom": 15}, "notes_on_the_results": {"notes": ["No lower state came from starting with parallel or opposed spins."]}, "run_times": {"relaxation_and_ground_state": ["The learned potential PET-MAD, first guess at the structure, which DFT may not use (9 atoms): 16 s on 4 vCPUs (AMD EPYC).", "r²SCAN single point, 3 runs (9 atoms): from 9 s (288 k-points, light settings) to 19 s (72 k-points, spin-polarised) on 4 vCPUs, summing to 44 s.", "r²SCAN single point, 18 runs: from 5 s to 20 s (both of those: 9 atoms, 270 k-points, spin-polarised, light settings) on 16 vCPUs, summing to 2.9 min.", "r²SCAN relaxation (9 atoms, 288 k-points, 5 steps): 11 s on 16 vCPUs (AMD EPYC).", "r²SCAN single point with band energies (9 atoms, 360 k-points, bands at 465 k-points): 12 s on 16 vCPUs (AMD EPYC).", "r²SCAN single point with density of states (9 atoms, 240 k-points, 1,920-point k-mesh for the density of states): 9 s on 16 vCPUs (AMD EPYC).", "r²SCAN+SOC single point with density of states (9 atoms, 240 k-points, 1,920-point k-mesh for the density of states): 43 s on 16 vCPUs (AMD EPYC).", "Together these used 70 vCPU-minutes."]}}